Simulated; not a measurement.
{"formula": "MgBeGeO4", "space_group": "I-4", "property": "relaxed structure and formation energy", "method": {"name": "r²SCAN", "program": "dft", "known_error": "On oxides and halides in our tests, it missed measured formation enthalpies by 0.07 eV per atom and volumes by 1% on average. Its competing phases and elements may have used any of our builds. Put on one zero, their energies agreed within 0.13 meV per atom in nine of ten, but about one magnetic run in fifty ended in another state."}, "notes": ["A learned potential took the relaxation's first steps, and DFT finished it. No distortion of lower symmetry was looked for, except any that an order of spins or orbitals brings, so the crystal may be unstable against one.", "The hull is built from a list of measured and predicted phases of these elements, in the same method. Most of those were relaxed by a learned potential and then loosely by DFT, which in a few left the potential's cell as it was.", "The formation energy is relative to hcp Mg, hcp Be, diamond Ge and O₂ molecules.", "Our list of phases has no other structure of this formula, so none was compared.", "The gap in r²SCAN is typically 20 to 30% too narrow, by our tests."], "structure": {"cell": {"a": 4.567, "c": 7.291}, "sites": [["Mg", "2a", 0, 0, 0], ["Be", "2c", 0, 0.5, 0.25], ["Ge", "2b", 0, 0, 0.5], ["O", "8g", 0.1854, 0.2708, 0.3738]], "relaxed_in": "r²SCAN", "before_relaxation": {"source": "a calculated one from the Alexandria database", "space_group": "I-4", "cell": {"a": 4.611, "c": 7.399}, "sites": [["Mg", "2a", 0, 0, 0], ["Be", "2c", 0, 0.5, 0.25], ["Ge", "2b", 0, 0, 0.5], ["O", "8g", 0.1845, 0.2719, 0.3738]]}}, "values": {"formation_energy_eV_per_atom": -2.473, "energy_above_hull_meV_per_atom": 58, "cohesive_energy_eV_per_atom": 5.44, "band_gap_eV": 4.67, "gap_is_direct": false, "least_direct_gap_eV": 4.86, "density_g_per_cm3": 3.71, "volume_Å3_per_atom": 10.86, "magnetic_order": "none", "dimensions_of_bonding": 3, "is_polar": false, "nearest_neighbours_Å": {"Be–O": 1.62, "Ge–O": 1.76, "Mg–O": 2.0}, "neighbours": {"Mg": "4 O at 2.00 Å [MgO₄ tetrahedron, angles 102 to 125°]", "Be": "4 O at 1.62 Å [BeO₄ tetrahedron]", "Ge": "4 O at 1.76 Å [GeO₄ tetrahedron, angles 106 to 117°]", "O": "1 Be at 1.62 Å, 1 Ge at 1.76 Å and 1 Mg at 2.00 Å"}, "shortest_distances_of_other_pairs_Å": {"Mg–Be": 2.92, "Be–Ge": 2.92, "Mg–Ge": 3.23}, "lowest_mixture_of_other_formulas": [{"formula": "Be2GeO4", "space_group": "R-3", "share_of_atoms": 0.5, "formation_energy_eV_per_atom": -2.494, "structure_is_from": "the Materials Project"}, {"formula": "Mg2GeO4", "space_group": "Fd-3m", "share_of_atoms": 0.5, "formation_energy_eV_per_atom": -2.568, "structure_is_from": "the Materials Project"}], "energy_above_that_mixture_meV_per_atom": 58}, "notes_on_the_results": {"notes": ["Through its 4 O, Mg shares corners with 4 Be and 4 Ge. Through its 4 O, Be shares corners with 4 Mg and 4 Ge. Through its 4 O, Ge shares corners with 4 Mg and 4 Be.", "No moments survive from a start with parallel spins.", "The band gap is indirect, from the zone-boundary point k = (0.5, 0, 0.5) to Γ. The least direct gap lies at Γ. Here k is in the reciprocal axes of the conventional cell."]}, "run_times": {"relaxation_and_ground_state": ["The learned potential PET-MAD, first guess at the structure, which DFT may not use (7 atoms): 12 s on 4 vCPUs (AMD EPYC).", "r²SCAN single point, 2 runs (7 atoms): 11 s (5×5×5 k-mesh, spin-polarised) and 13 s (8×8×8 k-mesh) on 4 vCPUs (Intel Xeon).", "r²SCAN relaxation (7 atoms, 5×5×5 k-mesh, 6 steps): 12 s on 4 vCPUs (Intel Xeon).", "r²SCAN single point with band energies, 2 runs (7 atoms, 5×5×5 k-mesh): 9 s (bands at 25 k-points) and 16 s (bands at 128 k-points) on 4 vCPUs (Intel Xeon).", "Together these used 4.9 vCPU-minutes."]}}